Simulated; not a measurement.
{"formula": "C16H10O2S", "space_group": "P-1", "property": "electric field gradients and quadrupole couplings", "method": {"name": "r²SCAN+rVV10", "program": "dft", "known_error": "In our tests on 74 crystals, 83 quadrupole couplings of various elements lay typically 10% from the measured ones, and within 25% four times in five, though small ones can be far off."}, "notes": ["The gradients are for atoms at rest. Vzz is the tensor's principal value of largest size. A coupling is the size of eQVzz/h, for the isotope's tabulated quadrupole moment Q (Stone, IAEA, INDC(NDS)-0833, 2021). A site's number counts its element's sites in the structure's order.", "Our tests had no ²H. Where water or a CH₃, NH₃ or NH₄ group turns, a measured coupling is an average, and can be far smaller."], "caution": "Some of these results are doubtful; see the notes after them.", "structure": {"cell": {"a": 7.609, "b": 8.244, "c": 9.839, "alpha": 74.84, "beta": 91.44, "gamma": 86.02}, "sites": [["C", "2i", 0.0124, 0.3021, 0.1271], ["C", "2i", 0.0782, 0.2292, 0.9109], ["C", "2i", 0.1003, 0.7477, 0.1301], ["C", "2i", 0.1341, 0.2539, 0.0391], ["C", "2i", 0.1539, 0.3151, 0.5319], ["C", "2i", 0.1657, 0.6738, 0.9153], ["C", "2i", 0.1811, 0.16, 0.5027], ["C", "2i", 0.2229, 0.6976, 0.044], ["C", "2i", 0.2575, 0.4446, 0.4702], ["C", "2i", 0.3119, 0.1332, 0.4123], ["C", "2i", 0.3316, 0.9697, 0.3785], ["C", "2i", 0.3881, 0.4198, 0.3796], ["C", "2i", 0.4161, 0.9187, 0.7746], ["C", "2i", 0.4185, 0.2641, 0.35], ["C", "2i", 0.4423, 0.7675, 0.7429], ["C", "2i", 0.4777, 0.9437, 0.2792], ["H", "2i", 0.0544, 0.3241, 0.2263], ["H", "2i", 0.0525, 0.3353, 0.6022], ["H", "2i", 0.1015, 0.0576, 0.549], ["H", "2i", 0.1464, 0.767, 0.2295], ["H", "2i", 0.1755, 0.1952, 0.8423], ["H", "2i", 0.2735, 0.2378, 0.0696], ["H", "2i", 0.2384, 0.5671, 0.4913], ["H", "2i", 0.3134, 0.9397, 0.8436], ["H", "2i", 0.3616, 0.6782, 0.0764], ["H", "2i", 0.464, 0.525, 0.3327], ["O", "2i", 0.2359, 0.8572, 0.4246], ["O", "2i", 0.4982, 0.8075, 0.2504], ["S", "2i", 0.3162, 0.598, 0.8077]], "relaxed_in": "r²SCAN+rVV10", "starting_structure": "a measured one from the Crystallography Open Database"}, "values": {"sites": {"C1": {"Vzz_1e21_V_per_m2": 2.98, "asymmetry": 0.17}, "C2": {"Vzz_1e21_V_per_m2": 3.32, "asymmetry": 0.05}, "C3": {"Vzz_1e21_V_per_m2": 3.25, "asymmetry": 0.06}, "C4": {"Vzz_1e21_V_per_m2": 2.99, "asymmetry": 0.13}, "C5": {"Vzz_1e21_V_per_m2": 3.32, "asymmetry": 0.05}, "C6": {"Vzz_1e21_V_per_m2": -2.62, "asymmetry": 0.29}, "C7": {"Vzz_1e21_V_per_m2": 3.68, "asymmetry": 0.13}, "C8": {"Vzz_1e21_V_per_m2": 3.07, "asymmetry": 0.19}, "C9": {"Vzz_1e21_V_per_m2": 3.94, "asymmetry": 0.09}, "C10": {"Vzz_1e21_V_per_m2": 2.19, "asymmetry": 0.32}, "C11": {"Vzz_1e21_V_per_m2": 4.78, "asymmetry": 0.17}, "C12": {"Vzz_1e21_V_per_m2": 3.39, "asymmetry": 0.17}, "C13": {"Vzz_1e21_V_per_m2": 1.57, "asymmetry": 0.33}, "C14": {"Vzz_1e21_V_per_m2": 2.46, "asymmetry": 0.67}, "C15": {"Vzz_1e21_V_per_m2": -2.97, "asymmetry": 0.93}, "C16": {"Vzz_1e21_V_per_m2": 4.07, "asymmetry": 0.25}, "H1": {"Vzz_1e21_V_per_m2": 2.87, "asymmetry": 0.07, "isotope": "2H", "quadrupole_coupling_size_MHz": 0.198, "highest_NQR_line_MHz": 0.152}, "H2": {"Vzz_1e21_V_per_m2": 2.89, "asymmetry": 0.05, "isotope": "2H", "quadrupole_coupling_size_MHz": 0.2, "highest_NQR_line_MHz": 0.152}, "H3": {"Vzz_1e21_V_per_m2": 2.86, "asymmetry": 0.03, "isotope": "2H", "quadrupole_coupling_size_MHz": 0.198, "highest_NQR_line_MHz": 0.15}, "H4": {"Vzz_1e21_V_per_m2": 2.77, "asymmetry": 0.05, "isotope": "2H", "quadrupole_coupling_size_MHz": 0.191, "highest_NQR_line_MHz": 0.146}, "H5": {"Vzz_1e21_V_per_m2": 2.82, "asymmetry": 0.05, "isotope": "2H", "quadrupole_coupling_size_MHz": 0.195, "highest_NQR_line_MHz": 0.149}, "H6": {"Vzz_1e21_V_per_m2": 2.87, "asymmetry": 0.06, "isotope": "2H", "quadrupole_coupling_size_MHz": 0.198, "highest_NQR_line_MHz": 0.152}, "H7": {"Vzz_1e21_V_per_m2": 2.76, "asymmetry": 0.04, "isotope": "2H", "quadrupole_coupling_size_MHz": 0.191, "highest_NQR_line_MHz": 0.145}, "H8": {"Vzz_1e21_V_per_m2": 2.86, "asymmetry": 0.08, "isotope": "2H", "quadrupole_coupling_size_MHz": 0.197, "highest_NQR_line_MHz": 0.152}, "H9": {"Vzz_1e21_V_per_m2": 2.83, "asymmetry": 0.05, "isotope": "2H", "quadrupole_coupling_size_MHz": 0.195, "highest_NQR_line_MHz": 0.149}, "H10": {"Vzz_1e21_V_per_m2": 2.73, "asymmetry": 0.07, "isotope": "2H", "quadrupole_coupling_size_MHz": 0.188, "highest_NQR_line_MHz": 0.144}, "O1": {"Vzz_1e21_V_per_m2": -18.4, "asymmetry": 0.35, "Vzz_axis": "at 90° to its shortest bond (to C)", "isotope": "17O", "quadrupole_coupling_size_MHz": 11.4, "highest_NQR_line_MHz": 3.34}, "O2": {"Vzz_1e21_V_per_m2": -17.8, "asymmetry": 0.22, "Vzz_axis": "at 89° to its shortest bond (to C)", "isotope": "17O", "quadrupole_coupling_size_MHz": 11.0, "highest_NQR_line_MHz": 3.28}, "S": {"Vzz_1e21_V_per_m2": 18.6, "asymmetry": 0.97, "isotope": "33S", "quadrupole_coupling_size_MHz": 31.3, "highest_NQR_line_MHz": 18.0}}}, "ground_state": {"method": "r²SCAN+rVV10", "program": "dft", "energy_above_hull_meV_per_atom": 233, "magnetic_order": "none"}, "notes_on_the_results": {"notes": ["By Löwdin's projections, O1's p orbital along the axis of Vzz holds 1.85 electrons, and the two across it 1.42 each on average; O2's p orbital along the axis of Vzz holds 1.85 electrons, and the two across it 1.43 each on average. These counts move charge from anions to cations, so they compare only between sites with like neighbours, and to about 0.03 electron. In our tests such counts followed large changes of a gradient, but not always those of about 10%.", "Where the asymmetry is near 1, Vzz's sign and axis say little.", "The remaining notes are on the crystal's structure and ground state.", "Its volume ends 7% smaller than in the measured structure from which it began. The calculation leaves out thermal and zero-point expansion.", "In our tests on crystals of molecules, so narrow a gap in r²SCAN+rVV10 was typically 25 to 40% narrower than HSE06's, which may itself be too narrow."]}, "run_times": {"this_property": ["r²SCAN+rVV10 single point with electric field gradients (58 atoms, 72 k-points): 21 s on 16 vCPUs (AMD EPYC).", "r²SCAN+rVV10 single point (58 atoms, 72 k-points): 35 s on 16 vCPUs (AMD EPYC).", "Together these used 15 vCPU-minutes."]}}